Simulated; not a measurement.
{"formula": "AgBi2Se3F", "space_group": "P2_1/m", "property": "relaxed structure and formation energy", "method": {"name": "r²SCAN", "program": "dft", "known_error": "On compounds other than oxides and halides in our tests, it missed measured formation enthalpies by 0.06 eV per atom and volumes by 1.6% on average. Its competing phases and elements may have used any of our builds. Put on one zero, their energies agreed within 0.13 meV per atom in nine of ten, but about one magnetic run in fifty ended in another state."}, "notes": ["The values with spin–orbit coupling rest on a further run, with no atom moved. All the others leave it out. In our tests on four compounds of Pb, formation energies lay 0.12 eV per atom below measured enthalpies on average without the coupling, and 0.03 below with it.", "The hull is built from a list of measured and predicted phases of these elements, in the same method. Most of those were relaxed by a learned potential and then loosely by DFT, which in a few left the potential's cell as it was.", "In our tests the cohesive energies of 22 transition metals missed by 0.4 eV per atom on average, and a compound carries its elements' errors in proportion.", "Without spin–orbit coupling, which lowers free atoms of Tl, Pb, Bi and Po, the cohesive energy is too high.", "A label such as Bi1 counts that element's sites, in the structure's order.", "The formation energy is relative to fcc Ag, rhombohedral Bi, trigonal Se and F₂ molecules.", "Our list of phases has no other structure of this formula, so none was compared.", "Its two gaps alone don't show whether spin–orbit coupling has inverted the bands.", "r²SCAN puts Cu's and Ag's filled d levels too high, so such a compound's gap is typically 0.6 to 1.1 eV too narrow, and can close.", "With spin–orbit coupling a gap in r²SCAN is usually too narrow, unless the bands are inverted, so it needn't be nearer the real one than the gap without."], "caution": "Some of these results are doubtful; see the notes after them.", "structure": {"cell": {"a": 6.891, "b": 4.184, "c": 12.413, "beta": 104.92}, "sites": [["Ag", "2e", -0.0389, 0.25, 0.3668], ["Bi", "2e", 0.2254, 0.25, 0.9384], ["Bi", "2e", 0.4481, 0.25, 0.3461], ["Se", "2e", 0.0752, 0.25, 0.1481], ["Se", "2e", 0.3115, 0.25, 0.7233], ["Se", "2e", 0.7596, 0.25, 0.5522], ["F", "2e", 0.609, 0.25, 1.0165]], "relaxed_in": "r²SCAN", "before_relaxation": {"source": "a calculated one from the Open Quantum Materials Database", "space_group": "P2_1/m", "cell": {"a": 7.84, "b": 4.066, "c": 11.183, "beta": 107.38}, "sites": [["Ag", "2e", 0.0398, 0.25, 0.4129], ["Bi", "2e", 0.2168, 0.25, 0.9542], ["Bi", "2e", 0.5106, 0.25, 0.3326], ["Se", "2e", 0.0428, 0.25, 0.1524], ["Se", "2e", 0.2257, 0.25, 0.6818], ["Se", "2e", 0.7023, 0.25, 0.5808], ["F", "2e", 0.6195, 0.25, 0.9442]]}}, "values": {"formation_energy_eV_per_atom": -0.728, "energy_above_hull_meV_per_atom": 56, "cohesive_energy_eV_per_atom": 3.0, "band_gap_eV": 0.94, "gap_is_direct": false, "least_direct_gap_eV": 1.18, "density_g_per_cm3": 7.51, "volume_Å3_per_atom": 24.7, "magnetic_order": "none", "formation_energy_with_spin_orbit_eV_per_atom": -0.636, "band_gap_with_spin_orbit_eV": 0.42, "least_direct_gap_with_spin_orbit_eV": 0.61, "dimensions_of_bonding": 3, "is_polar": false, "nearest_neighbours_Å": {"Bi–F": 2.38, "Ag–Se": 2.84, "Bi–Se": 2.88}, "neighbours": {"Ag": "6 Se at 2.84 to 3.01 Å [AgSe₆ octahedron, angles 85 to 98°]", "Bi1": "3 F (2 at 2.38 and 1 at 2.57 Å) and 4 Se (1 at 2.88, 2 at 2.95 and 1 at 3.04 Å) [distorted BiF₃Se₄ pentagonal bipyramid]", "Bi2": "6 Se at 2.89 to 3.06 Å [BiSe₆ octahedron, angles 85 to 101°]", "Se1": "4 Bi (2 at 2.95, 1 at 3.04 and 1 at 3.06 Å) and 1 Ag at 3.01 Å", "Se2": "2 Ag at 2.84 Å and 3 Bi (1 at 2.88 and 2 at 2.93 Å)", "Se3": "3 Ag (2 at 2.85 and 1 at 2.98 Å) and 3 Bi (1 at 2.89 and 2 at 2.99 Å)", "F": "3 Bi (2 at 2.38 and 1 at 2.57 Å)"}, "shortest_distances_of_other_pairs_Å": {"Ag–Bi": 3.43, "Ag–Ag": 3.83}, "lowest_mixture_of_other_formulas": [{"formula": "AgBiSe2", "space_group": "R-3m", "share_of_atoms": 0.571, "formation_energy_eV_per_atom": -0.322, "structure_is_from": "the Materials Project"}, {"formula": "Bi2Se3", "space_group": "R-3m", "share_of_atoms": 0.238, "formation_energy_eV_per_atom": -0.431, "structure_is_from": "the Materials Project"}, {"formula": "BiF3", "space_group": "Pnma", "share_of_atoms": 0.191, "formation_energy_eV_per_atom": -2.612, "structure_is_from": "the Materials Project"}], "energy_above_that_mixture_meV_per_atom": 56}, "notes_on_the_results": {"notes": ["DFT reaches this structure both by itself and after a learned potential has taken the relaxation's first steps. No distortion of lower symmetry was looked for, except any that an order of spins or orbitals brings, so the crystal may be unstable against one.", "The crystal's relaxation moved far from the starting structure.", "Through its 6 Se, Ag shares faces with 2 Bi, edges with 4 Ag and 2 Bi, and corners with 9 Bi. Through its 4 Se and 3 F, Bi1 shares edges with 2 Ag and 6 Bi, and corners with 1 Ag and 5 Bi. Through its 6 Se, Bi2 shares faces with 2 Ag, edges with 4 Bi, and corners with 8 Ag and 5 Bi (Bi–Se–Bi 107 to 131°).", "No moments survive from a start with parallel spins.", "The band gap is indirect, from a point near k = (0.5, 0.21, 0) to a point near k = (0.25, 0, 0.3). The least direct gap lies at a point near k = (0.22, 0, 0.35). Here k is in the reciprocal axes of the conventional cell."]}, "run_times": {"relaxation_and_ground_state": ["The learned potential PET-MAD, first guess at the structure, which DFT may not use (14 atoms): 17 s on 4 vCPUs (AMD EPYC).", "r²SCAN single point, 3 runs (14 atoms): from 15 s (36 k-points) to 24 s (36 k-points, spin-polarised) on 4 vCPUs (AMD EPYC), summing to 60 s.", "r²SCAN single point (14 atoms, 135 k-points): 14 s on 16 vCPUs (AMD EPYC).", "r²SCAN relaxation (14 atoms, 36 k-points, 9 steps): 15 s on 16 vCPUs (AMD EPYC).", "r²SCAN relaxation, 2 runs (14 atoms, 18 k-points): 13 s (2 steps) and 50 s (16 steps) on 4 vCPUs (AMD EPYC).", "r²SCAN single point with band energies, 3 runs (14 atoms, 64 k-points): from 9 s (bands at 30 k-points) to 22 s (bands at 130 k-points) on 16 vCPUs (AMD EPYC), summing to 43 s.", "r²SCAN single point with band energies (14 atoms, 64 k-points, bands at 11 k-points): 24 s on 4 vCPUs (AMD EPYC).", "r²SCAN+SOC single point with band energies, 2 runs (14 atoms, 36 k-points): 22 s (bands at 14 k-points) and 23 s (with a search for the band edges over many further k-points) on 16 vCPUs (AMD EPYC).", "Together these used 42 vCPU-minutes."]}}